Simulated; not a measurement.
{"formula": "CdGeAsP", "space_group": "I2_12_12_1", "property": "spin–orbit splittings at the band edges", "method": {"name": "r²SCAN with spin–orbit coupling", "program": "dft", "known_error": "In our tests on 11 semiconductors with no atom heavier than tellurium, r²SCAN's split-off energies were typically 5% under the measured ones (in Carrier and Wei, arXiv:cond-mat/0403409), while its gaps are usually too narrow, and its spin splittings have had only one test against measurement (Sakano et al., arXiv:1205.3005)."}, "notes": ["The bands, and so the gap, were made self-consistent with spin–orbit coupling, with no atom moved.", "Coordinates of k are in the reciprocal axes of the conventional cell."], "structure": {"cell": {"a": 5.822, "b": 5.905, "c": 11.08}, "sites": [["Cd", "4c", 0, 0.25, 0.1162], ["Ge", "4c", 0, 0.25, 0.622], ["As", "4a", 0.2748, 0, 0.25], ["P", "4b", 0.25, 0.5369, 0]], "relaxed_in": "r²SCAN", "starting_structure": "a calculated one from the Materials Project"}, "values": {"r²SCAN_gap_without_the_coupling_eV": 0.67, "r²SCAN_gap_with_the_coupling_eV": 0.64, "valence_top_at": "near k = (0, 0.01, 0)", "conduction_bottom_at": "Γ", "valence_split_off_energy_eV": 0.21, "valence_spin_splitting_meV": 7, "valence_spin_splitting_coefficient_α_eV_Å": 0.29, "conduction_spin_splitting_meV": 0, "conduction_spin_splitting_coefficient_α_eV_Å": 0.05}, "ground_state": {"method": "r²SCAN", "program": "dft", "energy_above_hull_meV_per_atom": 6, "magnetic_order": "none"}, "notes_on_the_results": {"notes": ["Without the coupling, the valence edge at Γ has three levels within 233 meV. With it, the second pair of levels there lies 150 meV lower than the first, and the third 333 meV lower. That fits one threefold level which the crystal field has split, with a split-off energy of 206 meV, though the levels' orbitals weren't examined.", "Without the coupling, the conduction edge isn't a threefold level that lies clear of the other bands, so it gets no split-off energy.", "Spins at the valence edge: the band's two branches lie 6.6 meV apart. The edge lies 0.011 Å⁻¹ from Γ, where time reversal makes them meet, and 1.8 meV higher than the band there. Near Γ they part by 2αk, with a linear coefficient α of 0.29 eV Å along [0 1 0], 0.17 along [1 0 0], and next to nothing at right angles to both. The spins turn the opposite way to k as k goes round the point, in Dresselhaus's pattern. Their component along any one axis makes up at most 78% of their squared length, with each direction of k weighted by its splitting squared.", "Spins at the conduction edge: the band's two branches lie within 1 meV of each other. Near Γ they part by 2αk, with a linear coefficient α of 0.05 eV Å in every direction. The spins point towards the point or away from it, in a radial pattern, one way where k lies along [1 0 0] and the other way where it lies across that. Their component along any one axis makes up at most 48% of their squared length, with each direction of k weighted by its splitting squared.", "The remaining notes are on the crystal's structure and ground state.", "At its size, the gap in r²SCAN is typically 20 to 40% too narrow, by our tests, and can be under half the real one."]}, "run_times": {"this_property": ["r²SCAN+SOC single point with band energies (8 atoms, 75 k-points, with a search for the band edges): 92 s on 16 vCPUs (AMD EPYC)."]}}